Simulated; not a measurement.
{"formula": "Ba3Cu2PuO9", "space_group": "C2/m", "property": "relaxed structure and formation energy", "method": {"name": "r²SCAN+U (U = 3 eV on Cu)", "program": "dft", "known_error": "On oxides, oxysalts and halides of mono- and divalent Cu in our tests, each left out of the fit of its elements' energies, it missed measured formation enthalpies by 0.02 eV per atom on average."}, "notes": ["A learned potential took the relaxation's first steps, and DFT finished it. No distortion of lower symmetry was looked for, except any that an order of spins or orbitals brings, so the crystal may be unstable against one.", "The values with spin–orbit coupling rest on a further run, with no atom moved and the spins started along c. All the others leave it out. With Pa to Cm we haven't tested the coupling's effect on the formation energy against measurement, and it can differ much between functionals and between programs.", "The hull is built from a list of measured and predicted phases of these elements, in the same method. Most of those were relaxed by a learned potential and then loosely by DFT, which in a few left the potential's cell as it was.", "The energies of the metals with a U, and of O₂, F₂ and Cl₂, each have a shift that is fitted to measured formation enthalpies.", "The density takes Pu's mass number as 244.", "A label such as Ba1 counts that element's sites, in the structure's order.", "The formation energy is relative to bcc Ba, Cu's fitted energy, distorted δ-Pu (not its usual form, antiferromagnetic in r²SCAN, unlike the real metal) and O₂'s fitted energy.", "Our list of phases has no other structure of this formula, so none was compared.", "A partly filled 5f shell has several states in r²SCAN, and a calculation can end in one that is up to 0.1 eV per atom above the lowest, with another gap and another ranking of the magnetic orders. An order of the 5f electrons can distort a crystal far more here than it really does: in our tests it strained a cubic one by 3.5%.", "The moments on plutonium are the spins alone, without the orbital moment, which opposes the spin and is usually as large or larger. The real moments on plutonium, and their order, may be quite different, or they may vanish.", "Plutonium has no stable isotope, so this crystal is radioactive.", "Its gap is called direct or indirect in the zone of the magnetic cell, which is twice as large as the crystal's primitive cell and folds its bands. r²SCAN puts the filled 5f levels of plutonium too high and the empty ones too low, so the real gap may be much wider than r²SCAN's, as it was by 1.5 to 2 eV in our tests of three dioxides.", "r²SCAN+U can choose the wrong magnetic order, or give one to a crystal that really has none."], "caution": "Some of these results are doubtful; see the notes after them.", "structure": {"cell": {"a": 10.239, "b": 5.645, "c": 7.241, "beta": 93.84}, "sites": [["Ba", "2a", 0, 0, 0], ["Ba", "4i", 0.3306, 0, 0.6978], ["Cu", "4i", 0.3368, 0, 0.1485], ["Pu", "2c", 0, 0, 0.5], ["O", "2b", 0, 0.5, 0], ["O", "4e", 0.25, 0.25, 0], ["O", "4i", 0.1534, 0, 0.3541], ["O", "8j", 0.0835, 0.2517, 0.6693]], "relaxed_in": "r²SCAN+U (U = 3 eV on Cu)", "before_relaxation": {"source": "a calculated one from the Alexandria database", "space_group": "P-3m1", "cell": {"a": 5.817, "c": 7.281}, "sites": [["Ba", "1a", 0, 0, 0], ["Ba", "2d", "1/3", "2/3", 0.3069], ["Cu", "2d", "1/3", "2/3", 0.8527], ["Pu", "1b", 0, 0, 0.5], ["O", "3e", 0.5, 0, 0], ["O", "6i", 0.1634, 0.8366, 0.6613]]}}, "values": {"formation_energy_eV_per_atom": -2.311, "energy_above_hull_meV_per_atom": 25, "band_gap_eV": 0.94, "gap_is_direct": false, "least_direct_gap_eV": 0.95, "density_g_per_cm3": 7.37, "volume_Å3_per_atom": 13.92, "magnetic_order": "antiferromagnetic", "kind_of_order_is_decided_in_this_method": false, "net_moment_μB_per_formula_unit": 0.0, "formation_energy_with_spin_orbit_eV_per_atom": -2.353, "band_gap_with_spin_orbit_eV": 0.89, "dimensions_of_bonding": 3, "is_polar": false, "nearest_neighbours_Å": {"Cu–O": 1.95, "Pu–O": 1.95, "Ba–O": 2.7}, "neighbours": {"Ba1 and Ba2": "12 O at 2.70 to 3.18 Å [BaO₁₂ cuboctahedron]", "Cu": "6 O (5 at 1.95 to 2.06 and 1 at 2.47 Å) [CuO₆ octahedron, uneven bonds, angles 84 to 94°]", "Pu": "6 O (2 at 1.95 and 4 at 2.03 Å) [PuO₆ octahedron]", "O1 and O2": "2 Cu at 1.95 to 2.05 Å (180° apart) and 4 Ba at 2.70 to 2.92 Å", "O3": "1 Pu at 1.95 Å, 1 Cu at 2.47 Å and 4 Ba (2 at 2.85, 1 at 2.92 and 1 at 2.98 Å)", "O4": "1 Pu at 2.03 Å, 1 Cu at 2.06 Å and 4 Ba (1 at 2.90, 2 at 2.96 and 1 at 3.18 Å)"}, "shortest_distances_of_other_pairs_Å": {"Ba–Cu": 3.26, "Ba–Pu": 3.59, "Cu–Cu": 3.9, "Ba–Ba": 3.91}, "lowest_mixture_of_other_formulas": [{"formula": "Ba2PuO5", "space_group": "C2/c", "share_of_atoms": 0.533, "formation_energy_eV_per_atom": -3.133, "structure_is_from": "Alexandria"}, {"formula": "BaCu2O4", "space_group": "Cmmm", "share_of_atoms": 0.467, "formation_energy_eV_per_atom": -1.426, "structure_is_from": "our own calculations"}], "energy_above_that_mixture_meV_per_atom": 25}, "notes_on_the_results": {"notes": ["The crystal's relaxation began in space group P-3m1 with 15 atoms in the primitive cell, and didn't keep that symmetry.", "Through its 12 O, Ba1 shares faces with 6 Ba, 6 Cu and 2 Pu, and corners with 12 Ba. Through its 12 O, Ba2 shares faces with 6 Ba, 5 Cu and 3 Pu, and corners with 12 Ba. Through its 6 O, Cu shares faces with 8 Ba, and corners with 3 Cu (Cu–O–Cu 180°) and 3 Pu. Through its 6 O, Pu shares faces with 8 Ba, and corners with 6 Cu.", "The magnetic order is undecided, since the states that were compared may fill their orbitals differently.", "Occupations of the d shells' natural orbitals, out of 1 for each spin, with U = 3 eV on Cu: Cu, majority 1.00 × 3, 0.98, 0.96 and minority 1.00 × 3, 0.84, 0.48.", "The electrons with a U may settle in several states, and this is the lowest that a search found in this cell."]}, "run_times": {"relaxation_and_ground_state": ["The learned potential PET-OMat, first guess at the structure, which DFT may not use (15 atoms): 13 s on 4 vCPUs (AMD EPYC).", "r²SCAN+U single point, 20 runs: from 29 s (15 atoms, 144 k-points, light settings) to 9.9 min (15 atoms, 48 k-points, spin-polarised) on 4 vCPUs (Intel Xeon), summing to 41 min.", "r²SCAN+U single point, 77 runs (spin-polarised): from 15 s (15 atoms, 100 k-points, light settings) to 16 min (30 atoms, 64 k-points, light settings) on 16 vCPUs, summing to 3.1 h.", "r²SCAN+U relaxation, 8 runs (spin-polarised): from 46 s (15 atoms, 240 k-points, 7 steps) to 35 min (30 atoms, 96 k-points, 11 steps) on 16 vCPUs, summing to 83 min.", "r²SCAN+U search for the lowest filling of the orbitals, 4 runs (spin-polarised, light settings): from 55 s to 3.1 min (both of those: 15 atoms, 18 k-points) on 4 vCPUs (Intel Xeon), summing to 7.5 min.", "r²SCAN+U single point with band energies, 4 runs (30 atoms, spin-polarised): from 78 s (96 k-points, bands at 119 k-points) to 3.1 min (96 k-points, bands at 50 k-points) on 16 vCPUs, summing to 9.2 min.", "r²SCAN+U+SOC single point with band energies (30 atoms, 32 k-points, bands at 12 k-points): 3.9 min on 16 vCPUs (AMD EPYC).", "Together these used 78 vCPU-hours."]}}